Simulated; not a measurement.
{"material": "amorphous SiO₂/largely crystalline HfO₂ with an oxide layer of 75% Ge and 25% Pr", "family": "dipole layers between amorphous silica and largely crystalline hafnia", "design": {"dopant": "Ge", "codopant": "Pr", "share": 25}, "added_cations_1e14_per_cm2": {"Ge": 5.44, "Pr": 1.81}, "method": "Learned potentials made this structure. NEP89 quenched the two films, and PET-MAD relaxed them, and then, with every mass set to 25 u, melted the middle of the stack at 5000 K, held it at 3200 K for 4.5 ps, cooled it to 1400 K in 9 ps and then to 100 K, and relaxed it. r²SCAN in our DFT code at 500 eV (PAW, Γ point, dipole correction) then relaxed it for up to 12 steps, towards 0.12 eV/Å. Atoms tagged 0 stayed where the potentials put them, and those tagged 2 moved as one body. The undoped stacks' and crystalline oxides' values were calculated beforehand in our DFT code, with the same PAW files. A threshold shift is the vacuum step of a blank, which is the same stack with a layer of HfO₂, less this stack's. The learned potential is poor for open 4f shells, so it melted La in place of Pr, and only the DFT relaxation tells the two apart. There Pr is trivalent, with its 4f electrons held in the core, so their levels are left out of the gap.", "check_against_measurements": {"summary": "This method missed its check against measured shifts twice. At first, against the stack with no layer, only three of La, Al, Y, Mg and Sc had the right sign, where four were asked. The blank was brought in after that, and Ti, Ta, Sr and three lanthanides were tried, the last with Y standing in for them in the melt. Differences between layers were then 0.32 V off (root mean square), where 0.25 was allowed and predicting no change gives 0.44. Against the blank, ten of the 11 shifts were too negative, and two of the three measured as positive weren't reproduced. The most negative shift was about twice the largest reported for it, and for the four new elements with negative measured shifts, differences were no better than predicting none. So the check supports a large change's direction, and not its size. Most measured doses are unknown, and two values are inferred from abstracts. The other elements, and the gap, thickness and energy, are unchecked.", "properties": {"threshold shift": {"bar": "missed, with differences between layers 0.32 V off, where 0.25 was allowed and predicting no change gives 0.44, and two of three measured positive shifts not reproduced", "least_change_taken_as_resolved": "0.75 V"}}}, "limits": "There is no silicon channel, gate metal or fixed charge, and the layer was put at the interface by hand. The potentials have no explicit long-range electrostatics. PET-MAD's energies favour large dipoles more than r²SCAN's do, so it probably exaggerates differences between layers. The slab's free faces can set its gap. The melt's height is fixed by an assumed volume for each oxide, which the added thickness mostly repeats.", "caution": "Some of these results are doubtful; see the notes after them.", "zero_of_the_shifts": "The blank only adds HfO₂ to HfO₂, which should shift nothing, yet its vacuum step lies 0.26 ± 0.05 V from that of the stack with no layer, for an unknown cause. So the zero of these shifts is unsure by about that much, and those from the blank were mostly more negative than the measured ones. This layer's mean shift is negative from the blank and positive from the stack with no layer, so the calculation doesn't show which way it moves a threshold.", "cells": 126, "threshold_shift_V": {"mean": -0.194, "standard_error": 0.071}, "added_thickness_angstrom": {"mean": 2.721, "standard_error": 0.024}, "slab_gap_r2SCAN_plus_HSE06_opening_eV": {"mean": 4.865, "standard_error": 0.053}, "energy_per_cation_from_crystalline_oxide_eV": {"mean": 0.06, "standard_error": 0.031}, "single_cells_shifts_V": [0.22, -2.13, -0.44, -1.62, 0.13, 1.4, 0.11, -0.34, -0.58, -0.31, -0.09, -2.05, -0.5, -1.1, -0.4, -0.74, -1.05, 0.48, 0.98, 0.66, -1.76, -0.54, -0.14, -0.03, -0.26, 0.98, -0.69, -1.05, 0.36, 0.21, 0.95, -0.58, 0.19, 1.18, -0.35, -1.37, 0.34, -0.92, 0.16, -0.63, 0.36, -0.02, -0.29, 0.78, -0.77, -0.39, -0.53, 1.07, -0.47, 0.38, -1.42, -0.84, 0.21, -1.37, 0.01, -1.13, -0.23, -0.91, -0.12, -1.01, 0.69, -0.18, -0.77, -1.66, 0.2, 0.21, 0.45, 0.13, -0.33, 1.53, 1.17, 1.73, 0.16, -0.71, -0.56, 0.77, -0.51, -0.13, -0.41, -1.25, -0.52, -0.42, 0.63, 0.15, -0.13, 1.86, 0.18, 0.12, -0.34, -0.43, -1.8, 0.09, 0.74, -0.4, -0.37, -1.19, 0.04, -0.31, -0.62, 1.63, -0.71, 0.37, -0.43, 0.15, -1.06, 0.35, 0.15, 0.38, 0.62, 0.69, -2.03, -1.56, -0.47, -0.35, 0.04, -0.11, -0.01, 0.05, 0.37, 0.46, -1.19, 0.76, -0.51, -1.35, -0.1, -0.41], "report": "Means over 126 cells, each ± its standard error. Learned potentials melted, quenched and relaxed them, and r²SCAN relaxed their middles further.\nLeft out: 2 because the gap was under 0.2 eV.\nThreshold shift from the blank: −0.19 ± 0.07 V. Single cells scatter by 0.80 V, with quartiles of −0.61, −0.20 and +0.22 V.\nThat is a dipole of −0.07 ± 0.03 D for each added cation, counted positive where the hafnia's side is positive.\nFrom the stack with no layer, the shift would be +0.08 ± 0.07 V. The check against measurements didn't settle which zero is better.\nFormal ionic charges on the same atoms, with no electronic screening, would give −0.53 ± 0.29 V from the blank.\nIn 4 of the cells, HSE06 at fixed atoms moves the shift by −0.04 ± 0.02 V. That isn't included.\nNo measured shift was compared for Ge.\nNo measured shift was compared for Pr.\nGe: effective coordination number 4.1, with Ge–O bonds of 1.77 Å. Of its oxygens, 30% also bind Si and 54% Hf. Its depths have a standard deviation of 1.9 Å.\nPr: effective coordination number 5.2, with Pr–O bonds of 2.40 Å. Of its oxygens, 34% also bind Si and 57% Hf. Its depths have a standard deviation of 1.9 Å.\nAgainst the stack with no layer, Si–O–Si bridges change by −1.4 ± 0.2 a cell, and oxygens on just one Si by +2.9 ± 0.4. Against the blank, whose HfO₂ itself opens about two bridges, they change by +0.7 ± 0.2 and −1.3 ± 0.4.\nThickness added to the stack with no layer: +2.72 ± 0.02 Å. The melt was held 2.65 Å taller, by an assumed 36.5 Å³ for each added cation with its oxygen, so this thickness mostly repeats an input.\nGap of the whole slab: 4.87 ± 0.05 eV, against 5.09 in the blank. It is r²SCAN's mean of 3.77 eV, plus the 1.10 eV that HSE06 adds in 4 of the cells.\nIn r²SCAN the highest filled state lies 95% on O, with 32% in the two unmelted outer layers. In r²SCAN the lowest empty state lies 53% on O, 25% on Hf, 16% on Ge, with 27% in the two unmelted outer layers. A state's shares are as our DFT code divides it among the atoms, and another division would give other shares.\nEnergy to take in a cation from GeO₂ (space group 136, relaxed in r²SCAN in VASP) and Pr₂O₃ (space group 206, relaxed in r²SCAN in VASP): +0.06 ± 0.03 eV. It includes what the fast quench leaves in the glass.\nThe learned potential is poor for open 4f shells, so it melted La in place of Pr, and only the DFT relaxation tells the two apart. There Pr is trivalent, with its 4f electrons held in the core, so their levels are left out of the gap.\nr²SCAN's root mean square force on the melted atoms was 0.19 eV/Å before it relaxed them. The largest force left in a cell has a median of 0.10 eV/Å, and is at most 2.13.", "notes_on_the_results": {"known_limit": "Where our DFT code holds a lanthanide's 4f shell in the core, it uses pslibrary's PAW files with an added f projector. That projector was set by agreement with VASP, so a repeat in VASP isn't wholly independent. "}, "run_times": ["melt and quench of 2 cells with the learned potential PET-MAD, 64 runs (167 atoms): 2,354 to 7,652 s each on 4 vCPUs (AMD EPYC, Intel Xeon).", "r²SCAN relaxation in our DFT code, 128 runs (167 atoms): 115 to 1,089 s each on 16 vCPUs (AMD EPYC, Intel Xeon).", "HSE06 single point in our DFT code, 4 runs (167 atoms): 449 to 905 s each on 16 vCPUs (AMD EPYC, Intel Xeon)."]}